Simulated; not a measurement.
{"film": "amorphous TeO₂", "guest": "Ti", "charge": "+4", "method": "Plane-wave PAW DFT in our DFT code, at Γ, in fixed periodic cells with one added atom of the guest. Many starts were proposed by a learned potential, and r²SCAN found every structure here, with a cutoff of 330 eV, coarse grids and a held total spin. Energies are single points at those structures, with a free spin and the program's search for lower electronic states, in r²SCAN, r²SCAN+rVV10 and PBEsol at 570 eV, and in HSE06 and DD-PBE0 at 510 eV. (The cutoffs are smooth, and the program's warnings quote their upper ends, 10% higher.) Another method may prefer another site, spin or path than r²SCAN's. DD-PBE0 is PBE0 with 1/ε∞ of exact exchange, here 0.22. A full shell with a wide gap was tested for a magnetic state only in r²SCAN. There is no spin–orbit coupling, and no thermal or zero-point term. A cell's highest filled and lowest empty Kohn–Sham levels are given where they lie at the guest, shifted for its images, which can put them outside the gap.", "cells": "The film is modelled by 6 periodic cells, with no surface, which were chosen from 8 for a low energy and a wide gap. First the learned potential PET-MAD-S 1.6 quenched them from the melt at a median rate of about 50 K/ps, with springs to keep hot anions from pairing. r²SCAN, in an earlier build of our DFT code, then aged each by keeping whichever of over 100 local disturbances lowered it, and r²SCAN+rVV10 relaxed it to zero stress. This record uses 2 of them.", "check_against_measurements": "This film and charge haven't been checked. In the method's main check, which it missed, singly charged ions' barriers in SiO₂ and As₂Se₃ were about a quarter too low. Six looser comparisons were from 56% too low to 31% too high, and four disputed or doubtful measurements were missed by factors of 2 to 9.", "known_errors": "Cells' barriers scatter by a median 21% of their mean. A missed chain leaves a barrier too high, and a missed site too low. Searched twice as hard from another seed, 11 barriers under 2.8 eV moved by a mean of 7% (37% at worst). Higher ones are usually too high: 11 moved by a mean of 12% (39% at worst), mostly downwards. The RPA, at r²SCAN's structures, differed from 113 full shells' barriers by a mean of 4%, and VASP's r²SCAN from 14 barriers by 1%. In cells four times as large, 9 barriers at charge +1 moved by a mean of 1.4%, and 3 other saddles weren't found again. Real films have rarer and deeper traps, and other defects, than a few small cells do.", "film_alone": {"atoms_in_a_cell": {"O": 68, "Te": 34}, "density_g_per_cm3": 5.61, "r²SCAN_permittivity_at_Γ_as_a_median_of_three_cells": {"static": 24.56, "optical": 4.49}, "gap_at_Γ_eV": {"r²SCAN": 3.12, "r²SCAN+rVV10": 3.09, "PBEsol": 2.74, "HSE06": 3.91, "DD-PBE0": 4.42}}, "definitions": "A cell's barrier is the highest top on the lowest chain of hops found that takes the guest from its lowest site to a site at least 10 Å away, and counts from the lowest site. The search, in r²SCAN, pulled the guest from the low sites in many directions, ran elastic bands between some of them, converged the saddles that mattered, and relaxed to both sides of each. The other methods were run only at the first site and r²SCAN's one or two highest tops, so they can miss their own highest. It's that atom's own barrier, with no field and no other defect. The charge is the whole cell's, and the barrier has no correction for its images. The film's strain energy is that of its atoms as they stand, with the guest taken away, over the untouched film. Its lasting change compares the last site with the first, each emptied and relaxed. Two of the film's atoms count as bonded up to 0.33 Å over their covalent radii's sum, unless both are Si, Ge, B or P and they share two or more N, O or C neighbours. A bond is listed as broken or made only if their distance also changes by over 0.5 Å, and a metal's contacts with metals, Si or Ge aren't listed.", "this_charge's_mean_energy_over_the_stablest_at_mid-gap_eV": {"HSE06": 0.0}, "mean_barrier_eV": {"r²SCAN": 4.79, "r²SCAN+rVV10": 4.78, "PBEsol": 3.97, "HSE06": 4.84, "DD-PBE0": 4.78}, "methods_spread_percent_of_r²SCAN's": 18, "methods_agree_on_the_cells'_order": true, "rates": {"about": "log₁₀ of the rate a second of such a move, from each method's mean barrier, with an assumed prefactor of 10¹³ a second, no field, and the film and the charge unchanged. An error of 0.2 eV is 1.5 powers of ten at 400 °C.", "100 °C": {"r²SCAN": -51.7, "r²SCAN+rVV10": -51.6, "PBEsol": -40.6, "HSE06": -52.4, "DD-PBE0": -51.6, "r²SCAN's_slowest_and_fastest_cells": [-60.3, -42.9]}, "400 °C": {"r²SCAN": -22.9, "r²SCAN+rVV10": -22.8, "PBEsol": -16.7, "HSE06": -23.2, "DD-PBE0": -22.8, "r²SCAN's_slowest_and_fastest_cells": [-27.6, -18.0]}}, "by_cell": {"cell 1": {"search": "3 paths that a learned potential proposed, 186 pulls (59 of them drawing together atoms of the film that had lost a bond) and 5 bands met 178 sites and 16 converged saddles, in 12,370 force calls, of which the last 8,031 gained little or nothing.", "barrier_eV": {"r²SCAN": 4.14, "r²SCAN+rVV10": 4.12, "PBEsol": 3.32, "HSE06": 4.22, "DD-PBE0": 4.17, "RPA on r²SCAN's orbitals, at Γ only, with a screening cutoff of 400 eV": 4.23}, "r²SCAN": {"lowest_site": {"film's_bonds_changed": {"broken": {"Te–O": 7}, "made": {"Te–O": 3}}, "neighbours_Å": "O 1.87, O 1.89, O 1.89, O 1.97, O 2.05, O 2.17", "guest's_Bader_charge_e": 2.34, "cell's_moment_μB": 0, "lowest_empty_level": {"over_the_film's_valence_edge_eV": 2.43, "share_on_the_guest": 0.4}, "film's_strain_energy_eV": 7.78, "atoms_within_3.6_Å_of_the_guest_xyz": "O 0.04 -1.47 -1.15; O 1.80 -0.10 0.54; O -0.74 -0.76 1.56; O -0.57 1.82 0.49; O 0.64 0.93 -1.72; O -1.86 0.36 -1.06; Te 0.36 -0.44 -3.01; Te -1.78 2.43 -0.87; Te 0.55 -3.14 0.49; Te -1.72 0.27 2.82; O -3.11 0.08 1.40; Te 2.49 2.31 -0.78"}, "highest_top": {"distance_from_the_lowest_site_Å": 7.6, "film's_bonds_changed_since_then": {"broken": {"Te–O": 7}, "made": {"Te–O": 11, "Te–Te": 1}}, "neighbours_Å": "O 1.82, O 1.83, O 1.85, O 1.92, O 2.33", "guest's_Bader_charge_e": 2.27, "cell's_moment_μB": 0, "lowest_empty_level": {"over_the_film's_valence_edge_eV": 2.18, "share_on_the_guest": 0.56}, "film's_strain_energy_eV": 10.2, "atoms_within_3.6_Å_of_the_guest_xyz": "O -0.97 -1.45 0.49; O -0.26 1.62 0.80; O 0.88 0.31 -1.60; O -1.61 0.42 -0.97; O 1.80 0.30 1.45; O 1.91 -2.34 0.57; Te -0.02 -0.91 -2.95; Te 1.15 2.44 1.84; O 1.41 -2.13 -2.13; Te -0.87 0.14 3.22; O 1.85 2.76 -0.33; Te 0.41 2.97 -1.54; Te -2.05 -2.62 -0.59; Te 2.87 -1.41 -1.18"}, "hops": [{"top_eV": 1.02, "neighbours_at_the_top_Å": "O 1.83, O 1.86, O 1.86, O 1.95, O 2.09", "next_site_eV": -0.03, "neighbours_there_Å": "O 1.79, O 1.81, O 1.86, O 1.97, O 2.03", "guest_moves_Å": 0.7, "film's_largest_move_Å": 1.3, "lesser_sites_passed": 2}, {"top_eV": 1.88, "neighbours_at_the_top_Å": "O 1.72, O 1.83, O 1.85, O 1.88", "next_site_eV": 1.17, "neighbours_there_Å": "O 1.79, O 1.85, O 1.85, O 1.92, O 2.23", "guest_moves_Å": 2.5, "film's_largest_move_Å": 2.3, "lesser_sites_passed": 1}, {"top_eV": 1.88, "neighbours_at_the_top_Å": "O 1.72, O 1.82, O 1.85, O 1.85", "next_site_eV": 1.12, "neighbours_there_Å": "O 1.73, O 1.88, O 1.98, O 2.00, O 2.01, Te 3.07", "guest_moves_Å": 2.6, "film's_largest_move_Å": 2.7, "lesser_sites_passed": 2}, {"top_eV": 4.14, "top_is": "the highest point of a pull or a band, as no saddle converged", "neighbours_at_the_top_Å": "O 1.82, O 1.83, O 1.85, O 1.92, O 2.33", "next_site_eV": 1.35, "neighbours_there_Å": "O 1.78, O 1.87, O 1.90, O 1.94, O 2.08, O 2.40", "guest_moves_Å": 3.7, "film's_largest_move_Å": 1.5, "lesser_sites_passed": 1}, {"top_eV": 3.23, "neighbours_at_the_top_Å": "O 1.76, O 1.81, O 1.87, O 1.90, O 2.82", "next_site_eV": 2.44, "neighbours_there_Å": "O 1.81, O 1.85, O 1.87, O 1.93, O 2.15", "guest_moves_Å": 1.7, "film's_largest_move_Å": 3.1, "lesser_sites_passed": 3}, {"top_eV": 3.57, "neighbours_at_the_top_Å": "O 1.78, O 1.86, O 1.92, O 1.92, O 2.32, O 2.71", "next_site_eV": 2.28, "neighbours_there_Å": "O 1.76, O 1.85, O 1.93, O 2.00, O 2.28, O 2.34", "guest_moves_Å": 1.4, "film's_largest_move_Å": 1.3}], "film's_bonds_changed_at_the_end": {"broken": {"Te–O": 19}, "made": {"Te–O": 25}}, "lasting_change_in_the_film_eV": 1.81}}, "cell 2": {"search": "227 pulls (79 of them drawing together atoms of the film that had lost a bond) and 5 bands met 233 sites and 10 converged saddles, in 18,124 force calls, of which the last 8,952 gained little or nothing.", "barrier_eV": {"r²SCAN+rVV10": 5.44, "PBEsol": 4.62, "HSE06": 5.45, "DD-PBE0": 5.39}, "r²SCAN": {"lowest_site": {"film's_bonds_changed": {"broken": {"Te–O": 14}, "made": {"Te–O": 14, "Te–Te": 1}}, "neighbours_Å": "O 1.83, O 1.88, O 1.91, O 1.94, O 2.09, O 2.15", "guest's_Bader_charge_e": 2.38, "cell's_moment_μB": 0, "film's_strain_energy_eV": 8.51, "atoms_within_3.6_Å_of_the_guest_xyz": "O 0.93 -0.44 1.51; O 1.45 0.44 -1.12; O -0.29 -1.86 -0.36; O -1.67 0.34 0.92; O 0.09 2.06 0.35; O -1.07 0.28 -1.85; Te -1.75 2.09 1.68; Te -1.65 -2.34 -1.55; Te 1.75 2.97 0.25; Te 2.94 -0.19 -2.01"}, "highest_top": {"distance_from_the_lowest_site_Å": 9.3, "film's_bonds_changed_since_then": {"broken": {"Te–O": 23}, "made": {"Te–O": 26}}, "neighbours_Å": "O 1.71, O 1.84, O 1.85, O 1.93", "guest's_Bader_charge_e": 2.21, "cell's_moment_μB": 0, "film's_strain_energy_eV": 11.41, "atoms_within_3.6_Å_of_the_guest_xyz": "O -1.00 -0.53 1.29; O 1.25 1.00 0.93; O -0.34 -1.15 -1.41; O -0.78 1.62 -0.70; Te 1.48 -0.82 2.25; O 1.19 0.84 -3.22; Te 2.56 2.35 0.80; Te -2.16 1.11 -2.61"}, "hops": [{"top_eV": 3.06, "top_is": "the highest point of a pull or a band, as no saddle converged", "neighbours_at_the_top_Å": "O 1.80, O 1.86, O 1.87, O 2.04, O 2.09, O 2.10", "next_site_eV": 0.13, "neighbours_there_Å": "O 1.82, O 1.87, O 1.93, O 1.96, O 1.98, O 2.44", "guest_moves_Å": 0.7, "film's_largest_move_Å": 1.6, "lesser_sites_passed": 3}, {"top_eV": 3.02, "top_is": "the highest point of a pull or a band, as no saddle converged", "neighbours_at_the_top_Å": "O 1.82, O 1.93, O 1.94, O 1.94, O 2.19, O 2.55", "next_site_eV": 1.56, "neighbours_there_Å": "O 1.80, O 1.89, O 1.93, O 1.96, O 2.04", "guest_moves_Å": 3.8, "film's_largest_move_Å": 2.1, "lesser_sites_passed": 5}, {"top_eV": 4.29, "neighbours_at_the_top_Å": "O 1.75, O 1.86, O 1.89, O 1.96, O 2.59, Te 3.10", "next_site_eV": 2.54, "neighbours_there_Å": "O 1.82, O 1.85, O 1.85, O 1.91, O 2.15", "guest_moves_Å": 5.4, "film's_largest_move_Å": 2.9, "lesser_sites_passed": 7}, {"top_is": "the highest point of a pull or a band, as no saddle converged", "neighbours_at_the_top_Å": "O 1.71, O 1.84, O 1.85, O 1.93", "next_site_eV": 1.51, "neighbours_there_Å": "O 1.82, O 1.88, O 1.90, O 1.92, O 1.99", "guest_moves_Å": 1.6, "film's_largest_move_Å": 3.9, "lesser_sites_passed": 4}, {"top_eV": 4.02, "top_is": "the highest point of a pull or a band, as no saddle converged", "neighbours_at_the_top_Å": "O 1.80, O 1.83, O 1.86, O 1.90, O 2.21", "next_site_eV": 0.49, "neighbours_there_Å": "O 1.82, O 1.90, O 1.90, O 2.01, O 2.05, O 2.33", "guest_moves_Å": 2.3, "film's_largest_move_Å": 3.7, "lesser_sites_passed": 4}, {"top_eV": 3.23, "neighbours_at_the_top_Å": "O 1.85, O 1.90, O 1.95, O 1.98, O 1.98, O 2.49", "next_site_eV": 2.1, "neighbours_there_Å": "O 1.84, O 1.98, O 1.99, O 1.99, O 2.00, O 2.07", "guest_moves_Å": 1.0, "film's_largest_move_Å": 3.3, "lesser_sites_passed": 2}], "film's_bonds_changed_at_the_end": {"broken": {"Te–O": 48, "Te–Te": 1}, "made": {"Te–O": 45}}, "lasting_change_in_the_film_eV": 1.43}}}, "doubts": ["Some of these results are doubtful; see the notes after them."], "notes_on_the_results": {"doubts": ["The highest top in cell 1 is the highest point of a pull or a band, as no saddle converged, so it's rough.", "In cell 1 the guest leaves the film damaged, so a lower way probably exists, which may be a collective one.", "The highest top in cell 2 is the highest point of a pull or a band, as no saddle converged, so it's rough.", "In cell 2 the guest leaves the film damaged, so a lower way probably exists, which may be a collective one.", "In cell 2 a clearly lower chain goes 9.5 Å, so the barrier depends much on the distance that is asked.", "In the single step over the highest top in cell 2, one of the film's atoms moves 1.7 Å, and the guest only 0.5 Å. That may be what frees the guest, or a lower chain may avoid it."]}, "run_times": ["further relaxations at one charge, in r²SCAN at the searches' cutoff, in our DFT code, 2 runs (103 atoms): 100 to 106 s each on one H100.", "a stretch of the search for hops, in r²SCAN at the searches' cutoff, in our DFT code, 4 runs (103 atoms): 397 to 1,425 s each on one H100.", "searches for saddles and their ends with a learned potential, and not DFT, 4 runs (103 atoms): 836 to 937 s each on one shared H100.", "saddles from proposed paths, in r²SCAN at the searches' cutoff, in our DFT code (103 atoms): 105 s on one H100.", "single points in r²SCAN, with the search for lower states, in our DFT code, 8 runs (102 to 103 atoms): 114 to 566 s each on 8 vCPUs (AMD EPYC 9755).", "single points in r²SCAN, then r²SCAN+rVV10, then PBEsol, with the search for lower states, in our DFT code, 4 runs (103 atoms): 132 to 184 s each on 8 vCPUs (AMD EPYC 9755).", "single points in HSE06, then DD-PBE0, with the search for lower states, in our DFT code, 4 runs (103 atoms): 15 to 16 s each on one H100.", "relaxations of the film with the guest taken out, in r²SCAN at the searches' cutoff, in our DFT code, 2 runs (102 atoms): 1,025 to 1,237 s each on 4 vCPUs (AMD EPYC 9755).", "single point with r²SCAN, then the RPA, in our DFT code, 2 runs (103 atoms): 49 to 56 s each on one H100."]}